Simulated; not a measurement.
{"subject": "Segregation of Al to the coincidence interface of Mo(110) with O-terminated α-quartz SiO2(0001)", "series": ["Guests at the coincidence interface of Mo(110) with O-terminated α-quartz SiO2(0001), in which the guest changes", "Al at the interfaces of Mo (bcc), in which the other material or the faces that meet changes"], "method": "Plane-wave PAW r²SCAN, at a cutoff of 540 eV, with no spin–orbit coupling, zero-point energy or entropy. The periodic cell has 203 sites and one guest for every 1.19 nm² of the interface, 9.5 Å from its images. Its size is fixed, and its second interface, whose atoms are held, is 12.6 Å away across the Mo. The learned potential PET-MAD proposed forms at the interface from 48 starts. r²SCAN relaxed 9 of those forms, mostly the likeliest to be lowest. The perfect crystal, in a cell of 128 sites, was searched likewise. The starts had the guest both on sites and in holes, and an atom that it replaces goes to the perfect crystal. A guest beside a vacancy wasn't tried, and a large one may lie lower there. Nor was it tried on the sites of the SiO2 or inside that, where it may lie lower. Relaxations ran to 0.015 eV/Å, looser than the program's default, on 3 k-points with a Gaussian smearing of 0.25 eV. Each energy is a single point on 20 k-points, at a smearing of 0.15 eV, with a search for lower electronic states, extrapolated to no smearing. In those the program solves a few k-points and interpolates to the rest, which isn't its default, and the search's trials take a coarser mesh. The other cells' meshes are about as dense. The other methods are such single points on r²SCAN's lowest structures, scaled to their own volume of Mo: PBEsol (510 eV, lengths × 0.9932) and RPBE (510 eV, lengths × 1.008). Neighbours are an element's atoms up to 1.25 times as far as its nearest. A segregation energy is a form's energy less that of the guest's lowest form in the perfect crystal, so a negative one means that the interface binds it. Whether the guest would dissolve or precipitate isn't tested.", "known_errors": "In our tests on 6 cases at interfaces, twice the area moved the lowest segregation energy by 0.04 eV on average (8% of the mean size, and at most 0.11 eV), and the change in the work of separation by 0.07 eV on average (8% of the mean size, and at most 0.18 eV). Harder searches on other potentials found a form over 0.05 eV lower, in the bulk or at the interface, in none of 20 random cases, and on the faces in 4 of 20. None of those tests had a compound wire or SiO2. ", "lab_check": "Too few measurements could be compared to pass or fail our segregation energies at interfaces. Against the only one, a loosely measured enthalpy at Al's interface with Al₂O₃, r²SCAN bound the guest too weakly, by 57% of the measured size.", "clean_interface": {"method": "r²SCAN", "surface_cells_of_wire_and_partner": [17, 6], "angle_between_their_shortest_lattice_vectors_deg": 4.7, "wire_strain_percent": 0, "partner_principal_strains_percent": [-0.9, -4.3], "wire_thickness_A": 12.6, "partner_thickness_A": 11.2, "wire_atoms_in_a_full_layer": 17, "wire_atoms_added_at_the_interface": -1, "wires_outer_layers": [{"atoms": 16, "spacing_from_the_partners_first_layer_A": 1.59}], "pairs_across_the_interface": {"Mo-O": {"shortest_A": 2.06, "within_2.64_A": {"pairs_per_nm2": 23.5, "mean_A": 2.2}}, "Mo-Si": {"shortest_A": 2.78, "within_3.18_A": {"pairs_per_nm2": 8.4, "mean_A": 3.01}}}, "parted_face": "The faces keep the interface's own arrangement or number of atoms, so they aren't both perfect.", "work_of_adhesion_against_a_perfect_face_J_m2": 6.02, "work_of_parting_one_layer_within_the_wire_J_m2": 5.9, "bonds_that_the_partners_bare_face_formed_A": {"O-O": [1.44, 1.45, 1.61, 1.62]}, "partner": "Every layer of it has distorted, by 0.21 to 0.85 Å.", "found_by": "learned potentials' searches over translations and the number of the wire's atoms, with the lowest forms relaxed in r²SCAN. The orientation and termination were chosen, and the interface was kept sharp."}, "in_the_perfect_crystal": [{"form": "in place of Mo", "r²SCAN": {"site_without_the_guest": {"neighbours": "14 Mo at a mean 2.91 Å", "Voronoi_volume_A3": 15.6}, "guest_to_neighbours_A": {"Mo": [2.76, 2.76, 2.76, 2.76, 2.76, 2.76, 2.76, 2.76, 3.11, 3.11, 3.11, 3.11, 3.11, 3.11]}, "guest_Voronoi_volume_A3": 15.9, "largest_move_of_the_host_A": 0.04, "guest_Bader_charge_e": 1.03}}], "at_the_interface": [{"form": "in place of Mo, 0.9 Å from the plane", "such_places_per_nm2": 0.84, "r²SCAN": {"site_without_the_guest": {"neighbours": "1 O at a mean 2.12 Å and 10 Mo at a mean 2.86 Å", "Voronoi_volume_A3": 15.0}, "guest_to_neighbours_A": {"O": [1.84]}, "guest_Voronoi_volume_A3": 14.6, "largest_move_of_the_host_A": 0.27, "guest_Bader_charge_e": 1.5, "segregation_energy_eV": -0.7}}, {"form": "in place of Mo, 0.9 Å from the plane", "such_places_per_nm2": 0.84, "r²SCAN": {"site_without_the_guest": {"neighbours": "2 O at a mean 2.13 Å, 8 Mo at a mean 2.81 Å and 1 Si at a mean 2.78 Å", "Voronoi_volume_A3": 14.8}, "guest_to_neighbours_A": {"O": [1.77]}, "guest_Voronoi_volume_A3": 15.2, "largest_move_of_the_host_A": 0.52, "guest_Bader_charge_e": 1.53, "segregation_energy_eV": -0.67}}, {"form": "in place of Mo, 0.9 Å from the plane", "such_places_per_nm2": 0.84, "r²SCAN": {"site_without_the_guest": {"neighbours": "1 O at a mean 2.13 Å and 10 Mo at a mean 2.84 Å", "Voronoi_volume_A3": 14.9}, "guest_to_neighbours_A": {"O": [1.84]}, "guest_Voronoi_volume_A3": 14.6, "largest_move_of_the_host_A": 0.25, "guest_Bader_charge_e": 1.51, "segregation_energy_eV": -0.65}}, {"form": "in place of Mo, 0.9 Å from the plane", "such_places_per_nm2": 0.84, "r²SCAN": {"site_without_the_guest": {"neighbours": "1 O at a mean 2.09 Å and 10 Mo at a mean 2.84 Å", "Voronoi_volume_A3": 15.6}, "guest_to_neighbours_A": {"O": [1.84]}, "guest_Voronoi_volume_A3": 15.6, "largest_move_of_the_host_A": 0.19, "guest_Bader_charge_e": 1.51, "segregation_energy_eV": -0.57}}, {"form": "in place of Mo, 0.9 Å from the plane", "such_places_per_nm2": 0.84, "r²SCAN": {"site_without_the_guest": {"neighbours": "1 O at a mean 2.09 Å and 10 Mo at a mean 2.84 Å", "Voronoi_volume_A3": 15.4}, "guest_to_neighbours_A": {"O": [1.84]}, "guest_Voronoi_volume_A3": 15.4, "largest_move_of_the_host_A": 0.18, "guest_Bader_charge_e": 1.5, "segregation_energy_eV": -0.54}}, {"form": "in place of Mo, 0.7 Å from the plane", "such_places_per_nm2": 0.84, "r²SCAN": {"site_without_the_guest": {"neighbours": "2 O at a mean 2.13 Å and 6 Mo at a mean 2.77 Å", "Voronoi_volume_A3": 15.2}, "guest_to_neighbours_A": {"O": [1.84, 1.92]}, "guest_Voronoi_volume_A3": 15.2, "largest_move_of_the_host_A": 0.15, "guest_Bader_charge_e": 1.59, "segregation_energy_eV": -0.51}}, {"form": "in place of Mo, 0.7 Å from the plane (the tightest site)", "such_places_per_nm2": 0.84, "r²SCAN": {"site_without_the_guest": {"neighbours": "3 O at a mean 2.34 Å, 7 Mo at a mean 2.78 Å and 1 Si at a mean 2.90 Å", "Voronoi_volume_A3": 14.2}, "guest_to_neighbours_A": {"O": [1.87]}, "guest_Voronoi_volume_A3": 14.6, "largest_move_of_the_host_A": 0.6, "guest_Bader_charge_e": 1.49, "segregation_energy_eV": -0.08}}, {"form": "in place of Mo, 2.9 Å from the plane (the roomiest site)", "such_places_per_nm2": 0.84, "r²SCAN": {"site_without_the_guest": {"neighbours": "13 Mo at a mean 2.93 Å", "Voronoi_volume_A3": 17.5}, "guest_to_neighbours_A": {"Mo": [2.72, 2.74, 2.75, 2.77, 2.77, 2.82, 2.9, 2.96, 3.03, 3.19, 3.19, 3.22, 3.23]}, "guest_Voronoi_volume_A3": 18.0, "largest_move_of_the_host_A": 0.15, "guest_Bader_charge_e": 1.04, "segregation_energy_eV": 0.13}}], "lowest_form": {"segregation_energy_eV": {"r²SCAN": -0.7, "PBEsol": -0.67, "RPBE": -0.69}, "agreement": "The methods agree on the sign. In r²SCAN, PBEsol and RPBE the interface binds the guest. They span 0.03 eV, or 4% of the largest."}, "cohesion": {"method": "The cell is parted between its two materials by 13 Å of vacuum, with a dipole correction, and relaxed. The change in the work of separation is the guest's energy on the faces less that in its lowest form at the interface (Rice and Wang's measure), so a positive one strengthens it and a negative one embrittles it. This is ideal brittle parting, with no plasticity, and it matters only as far as the guest gathers there. r²SCAN relaxed 5 of the potential's forms on the faces. Some places that would also draw an added Mo atom out of the perfect crystal aren't counted for an added guest. The two materials stay joined at the cell's second interface.", "lab_check": "This sort missed its lab check, of the sign of a guest's effect on adhesion. With the guest in the lowest form that counted on either face, r²SCAN (in some cases r²SCAN+rVV10) had the right sign in 12 of 13 cases where it lowers a measured adhesion, and in 6 of 11 where it raises one (3 of 11 before we found values on oxides' faces unsound, and stopped counting them). With the guest kept on the wire's face those were 9 of 13 and 9 of 11. Most of the measurements are loose, and a bare face can be far more reactive than a real one.", "doubts": ["The bare oxygen-rich face is far more reactive than a real one, and the lowest way of pairing its oxygens wasn't searched for.", "Some of these results are doubtful; see the notes after them."], "with_the_guest_on_the_face_of_the_wire": {"form": "in place of Mo, in the outermost plane of the face of Mo", "r²SCAN": {"site_without_the_guest": {"neighbours": "8 Mo at a mean 2.83 Å"}, "guest_to_neighbours_A": {"Mo": [2.74, 2.74, 2.78, 2.79, 2.84, 3.05, 3.1, 3.11, 3.18]}, "largest_move_of_the_host_A": 0.11, "guest_Bader_charge_e": 0.5, "change_in_work_function_eV": 0.01, "segregation_energy_eV": -0.94}, "change_in_work_of_separation_eV_per_guest": {"r²SCAN": -0.23, "PBEsol": -0.3, "RPBE": -0.17}, "at_this_coverage": {"r²SCAN": {"J_m2": -0.03, "percent_of_the_clean_work": -0.5}}, "agreement": "The methods agree on the sign. In r²SCAN, PBEsol and RPBE it lowers the work of this parting, which may not be the easiest. They span 0.13 eV, or 43% of the largest."}, "with_the_guest_on_the_face_of_the_other_material": "No value is given. That parting may be the easier one.", "notes_on_the_results": {"doubts": ["In r²SCAN, PBEsol and RPBE, on the faces, the cell without the guest is magnetic, and the guest can change its moments.", "The clean Mo parts more easily within itself, so this isn't where the joint would break, and its own atoms may also gain by staying on the other face.", "So its faces are metastable, and the value of a guest that disturbs them is unsure by up to about 4.3 eV."]}}, "structure": {"about": "The lowest form at the interface, relaxed in r²SCAN, in Å, from the guest outwards. The interface is normal to z.", "cell": [[-5.457, 7.718, 0.0], [-11.824, -5.145, 0.0], [0.071, -0.825, 23.797]], "atoms": "Al 0.00 0.00 0.00; O 1.07 -0.20 1.49; Mo 0.97 1.23 -2.11; Mo -0.87 -1.38 -2.06; Mo -0.71 2.66 0.18; Mo -2.74 -0.27 0.28; Mo 2.82 -0.01 0.07; Mo -1.71 1.20 -2.00; Si 0.51 -1.25 2.60; O -0.19 -2.42 1.71; Mo 1.08 -2.84 0.05; Mo -1.76 -2.47 0.27; Mo 1.88 -1.34 -2.03; Mo 1.94 2.49 -0.01; O 0.93 2.54 1.80; O -2.52 1.67 1.52; O -0.51 -0.55 3.61; Mo 0.06 3.82 -1.97; Mo 0.06 -0.06 -4.30; O 1.71 -1.91 3.45; Mo -3.57 -1.35 -2.04; O -1.09 2.01 3.73; Si -2.11 2.72 2.71; Mo -3.61 2.53 -0.03; Mo 3.70 1.22 -2.10; Mo 0.04 -3.92 -2.10; Mo 3.59 -2.69 0.20; O -1.37 3.89 1.86; O 4.16 -1.05 1.51; Si 2.21 2.89 2.74; O -4.29 -0.30 1.81; Si -1.04 0.63 4.56; O 3.07 1.64 3.29; O 3.20 3.51 1.53; Mo -0.85 2.51 -4.29; Mo -2.63 3.76 -2.10; Mo -2.67 -0.07 -4.30; O -1.91 -4.44 1.57; Mo -4.49 1.20 -2.09; Mo 2.79 -0.07 -4.30; Mo 0.97 -2.64 -4.31; Mo 2.80 3.82 -2.07; Mo -2.67 -3.94 -2.07; Mo 4.60 -1.36 -2.06; Mo -4.49 -2.76 -0.06; Mo 4.64 2.52 0.15; Mo 1.87 2.52 -4.29; Mo -0.84 -5.26 -0.03; Mo -1.76 -2.63 -4.30; Mo 5.45 0.00 0.07; Mo -5.52 0.09 0.11; O -3.70 -2.29 3.52; O -2.50 0.19 5.05; Si 1.63 -3.21 4.43; Si -4.88 -1.52 2.73; O 1.87 3.67 4.12; O -3.38 3.22 3.57; O -0.10 0.91 5.84; O 2.39 0.28 5.42; Si 3.64 0.94 4.62; Si 5.29 -0.84 2.73; O 0.14 -3.45 4.97; Mo -3.57 2.51 -4.29; O 4.67 -0.16 4.04; Mo 3.69 -2.64 -4.29; Mo 3.83 5.14 0.23; O -5.67 -2.48 1.69; Mo -3.72 -5.23 0.19; Si -2.28 -5.53 2.74; O 6.42 -0.06 1.88; Mo 0.97 1.21 -6.51; Si 1.35 0.83 6.52; Mo 0.97 5.08 -4.30; Mo -0.86 -1.35 -6.54; Si -3.49 -3.45 4.64; Mo -4.50 -2.63 -4.30; Mo -6.32 -1.36 -2.05; Mo 4.60 2.51 -4.31; Si 0.90 4.84 4.67; Mo -0.86 -5.21 -4.32; O -2.30 -3.06 5.66; Mo 6.41 1.22 -2.11; Mo -1.77 1.23 -6.52; O 2.57 -2.93 5.69; Mo -5.40 -0.06 -4.32; Mo 1.87 -1.36 -6.53; O -3.16 -4.84 3.90; Mo 5.51 -0.08 -4.31; O 5.84 -2.23 3.29; O -0.32 4.32 5.58; Si -0.83 -3.32 6.25; O -5.95 -0.98 3.83; Si -3.54 0.50 6.23; O 3.23 6.25 1.88; O 4.44 1.88 5.67; O -6.43 1.56 3.47; O -0.42 -2.07 7.18; O -4.98 0.75 5.56; Mo 0.05 3.79 -6.52; Mo -3.56 -1.35 -6.55; Mo 3.69 1.23 -6.53; Mo 3.69 5.07 -4.30; Mo 0.05 -3.92 -6.53; O 1.84 2.25 7.05; Mo -3.59 -5.20 -4.29; Mo -7.26 1.24 -2.09; Mo 7.30 -1.35 -1.98; Si -6.21 0.41 4.60; O -3.13 1.86 6.98; O 1.25 -0.14 7.80; Mo -2.68 3.79 -6.52; Mo -4.49 1.21 -6.54; Mo 2.79 3.80 -6.53; Mo 4.61 -1.34 -6.51; Mo -2.69 -3.91 -6.56; O -3.52 -0.74 7.27; Si 3.93 -2.89 6.54; O -4.83 -3.65 5.48; O 4.13 -1.39 7.09; Si 0.35 -1.33 8.39; O -0.74 -4.67 7.14; Mo 0.03 -0.05 -8.78; O -1.68 3.87 7.81; Si 5.81 1.74 6.53; Si -2.50 2.56 8.28; Mo -0.84 2.52 -8.71; Si 2.45 3.17 8.23; Mo 2.80 -0.05 -8.73; Mo -2.66 -0.07 -8.78; Mo -6.30 -1.35 -6.54; Si 3.08 5.71 6.50; Mo 0.93 -2.61 -8.78; O -1.42 1.62 8.99; Mo 6.43 1.23 -6.53; O 2.98 4.50 7.54; O 7.20 -1.86 5.60; Mo 1.83 2.53 -8.78; O -7.53 0.27 5.49; Mo -1.74 -2.64 -8.83; Si -4.49 -1.57 8.26; O 1.39 -2.29 9.16; O -0.71 -0.80 9.48; O 5.77 0.52 7.59; O -5.76 -2.03 7.36; Si 4.95 -0.68 8.28; Mo -3.61 2.53 -8.78; Mo -7.24 1.24 -6.53; O -3.05 -5.79 7.35; Mo 3.71 -2.64 -8.76; Mo 7.33 -1.37 -6.51; Si -1.73 -5.39 8.20; O 1.27 3.48 9.27; O 3.67 2.48 9.04; O -3.83 -2.87 8.93; Mo 0.95 5.09 -8.74; Mo 4.63 2.50 -8.79; O 4.01 -0.05 9.44; Si -1.26 0.56 10.17; Mo -4.54 -2.61 -8.85; Mo -5.43 -0.02 -8.74; Mo 5.55 -0.07 -8.76; O -3.70 2.90 9.31; O -1.94 -4.39 9.43; O -4.82 -0.64 9.52; Mo 3.69 5.06 -8.76; Mo -3.61 -5.18 -8.75; O 5.90 -1.78 8.96; Si 1.40 -3.51 10.20; Si 3.99 1.39 10.19; Mo -6.30 2.48 -8.74; Mo 0.98 1.14 -10.96; Mo 1.85 -1.26 -10.84; Mo -1.72 1.34 -10.89; O -6.61 0.98 8.88; Si 0.88 4.84 10.06; Si -3.05 -3.51 10.18; Mo -0.88 -1.50 -11.13; O -2.59 0.36 11.06; O -0.19 1.14 11.32; Mo 3.71 1.15 -10.82; Mo -3.68 -1.18 -10.89; O 0.03 -3.57 11.06; Mo -0.02 3.82 -11.06; O -2.41 -2.42 11.22; Si -5.93 0.30 10.17; Mo 2.66 3.75 -10.85; O 2.83 1.39 11.36; Mo -0.13 -4.00 -11.09; Mo -2.66 3.88 -10.82; Mo -4.33 1.25 -11.00; Mo 4.64 -1.33 -10.91; Mo -2.71 -4.08 -10.88; O -0.27 4.42 11.14; O 2.54 -3.33 11.34; O 2.13 5.45 10.87; O 5.38 1.66 11.01; O -5.25 1.37 11.20; O -3.88 -4.50 11.19; Mo -6.26 -1.30 -11.15; Mo 6.37 1.34 -11.12; O -6.87 -0.62 11.14; Mo -7.34 1.20 -10.84; Mo 7.37 -1.41 -10.98"}, "run_times": ["relaxations with the learned potential PET-MAD, which propose the guest's sites, 3 runs (128 to 203 atoms): 113 to 779 s each on 16 vCPUs (AMD EPYC).", "r²SCAN relaxation, 4 runs (128 to 129 atoms): 162 to 649 s each on 8 vCPUs (AMD EPYC, Intel Xeon).", "r²SCAN single point, with a search for lower electronic states, in the DFT code, 12 runs (128 to 203 atoms): 38 to 189 s each on one H200.", "r²SCAN single point, with a search for lower electronic states, in the DFT code (128 atoms): 363 s on 16 vCPUs (AMD EPYC).", "PBEsol stresses of the perfect crystal, for its lattice, in the DFT code (1 atoms): 5 s on 16 vCPUs (AMD EPYC).", "PBEsol single point, with a search for lower electronic states, in the DFT code (128 atoms): 322 s on 16 vCPUs (Intel Xeon).", "PBEsol single point, with a search for lower electronic states, in the DFT code, 4 runs (128 to 203 atoms): 36 to 98 s each on one H200.", "RPBE stresses of the perfect crystal, for its lattice, in the DFT code (1 atoms): 4 s on 16 vCPUs (AMD EPYC).", "RPBE single point, with a search for lower electronic states, in the DFT code (128 atoms): 280 s on 16 vCPUs (Intel Xeon).", "RPBE single point, with a search for lower electronic states, in the DFT code, 6 runs (128 to 203 atoms): 27 to 136 s each on one H200.", "r²SCAN relaxation, 9 runs (203 to 204 atoms): 14 to 93 s each on one H200.", "r²SCAN relaxation, 12 runs (203 to 204 atoms): 224 to 783 s each on 16 vCPUs (AMD EPYC, Intel Xeon).", "r²SCAN single point, with a search for lower electronic states, in the DFT code (203 atoms): 56 s on one H100.", "PBEsol single point, with a search for lower electronic states, in the DFT code, 2 runs (203 atoms): 31 to 116 s each on one H100.", "r²SCAN relaxation, in which at least one calculation stopped for want of memory, 5 runs: 357 to 940 s each on 16 vCPUs (AMD EPYC)."]}